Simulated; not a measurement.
{"formula": "Ca2La4Bi3N2", "space_group": "I4/mmm", "property": "Bader charges", "method": {"name": "r²SCAN+rVV10, with Bader's analysis of the density", "program": "our DFT code", "known_error": "In our tests on over 100 crystals, our DFT code's and VASP's mean charges of an element differed by 0.01 e in the median, and by about 0.3 e at most, in perchlorates, where our DFT code's match a calculation with all the electrons."}, "notes": ["Sites are numbered by element in the order of the structure's list, and are given only where an element's atoms differ by 0.05 e or more.", "A Bader charge is not an oxidation state: in a salt it's usually smaller, and in an alloy it also counts how the atoms share the space.", "Our own script averages the atoms' charges, and gives any maximum of the density on a bond between two like atoms of a non-metal or metalloid to those atoms.", "Electrons between the atoms, as in an electride, count as an atom's unless the density has a maximum there.", "The values leave out spin–orbit coupling."], "values": {"mean_charges_e": {"Ca": 1.43, "La": 1.52, "Bi": -1.78, "N": -1.81}, "charges_of_unlike_sites_e": {"Bi1": -1.7, "Bi2": -1.81}, "mean_basin_volumes_Å3": {"Ca": 16.1, "La": 23.2, "Bi": 52.9, "N": 18.4}}, "structure": {"cell": {"a": 4.951, "c": 26.162}, "sites": [["Ca", "4e", 0, 0, 0.3044], ["La", "8g", 0, 0.5, 0.0888], ["Bi", "2a", 0, 0, 0], ["Bi", "4e", 0, 0, 0.1807], ["N", "4e", 0, 0, 0.3954]], "relaxed_in": "r²SCAN+rVV10", "starting_structure": "a calculated one from the Alexandria database"}, "ground_state": {"method": "r²SCAN+rVV10", "program": "our DFT code", "energy_above_hull_meV_per_atom": 87, "magnetic_order": "none"}, "run_times": {"this_property": ["Our DFT code, r²SCAN+rVV10 single point with Bader charges (11 atoms, 288 k-points): 46 s on 4 vCPUs (AMD EPYC)."]}}